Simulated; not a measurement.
{"formula": "Pd6Cu2Zn", "space_group": "Fmmm", "property": "Bader charges", "method": {"name": "r²SCAN, with Bader's analysis of the density", "program": "our DFT code", "known_error": "In our tests on over 100 crystals, our DFT code's and VASP's mean charges of an element differed by 0.01 e in the median, and by about 0.3 e at most, in perchlorates, where our DFT code's match a calculation with all the electrons."}, "notes": ["A Bader charge is not an oxidation state: in a salt it's usually smaller, and in an alloy it also counts how the atoms share the space.", "Our own script averages the atoms' charges, and gives any maximum of the density on a bond between two like atoms of a non-metal or metalloid to those atoms.", "Electrons between the atoms, as in an electride, count as an atom's unless the density has a maximum there."], "values": {"mean_charges_e": {"Pd": -0.17, "Cu": 0.25, "Zn": 0.55}, "mean_basin_volumes_Å3": {"Pd": 15.5, "Cu": 10.9, "Zn": 10.6}}, "structure": {"cell": {"a": 3.936, "b": 10.8, "c": 11.817}, "sites": [["Pd", "8h", 0, 0.343, 0], ["Pd", "16m", 0, 0.1585, 0.1663], ["Cu", "8i", 0, 0, 0.3302], ["Zn", "4a", 0, 0, 0]], "relaxed_in": "r²SCAN", "starting_structure": "a calculated one from the Alexandria database"}, "ground_state": {"method": "r²SCAN", "program": "our DFT code", "energy_above_hull_meV_per_atom": 6, "magnetic_order": "none"}, "run_times": {"this_property": ["Our DFT code, r²SCAN single point with Bader charges (9 atoms, 900 k-points): 56 s on 4 vCPUs (AMD EPYC)."]}}